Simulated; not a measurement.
{"formula": "Ni8Ga2Sb", "space_group": "C2/m", "property": "optical response and colour of a metal", "method": {"name": "r²SCAN", "program": "dft", "known_error": "In our tests on 21 metals, its reflectance near 633 nm missed the measured one by 4 percentage points in the median, but by 19 to 28 in copper, TiN and AuAl₂, and in an earlier test by 38 in VN."}, "notes": ["The spectrum is that of independent particles, without local fields or spin–orbit coupling. The free electrons' damping isn't calculated, but taken as 0.1 eV. The transitions between bands are smeared by 0.1 eV, and their lifetimes, which would smooth peaks and dips, are left out.", "A reflectance is a flat surface's at normal incidence, and the colour is that of its mirror reflection in daylight. They and ε are means over polarisations. The film is free-standing and has that mean ε, and the sunlight is AM1.5G. The sphere is far smaller than the wavelength, and a value for a range is a mean over photon energy.", "The lowest plasmon is taken as the first energy at which ε₁ rises through zero with an ε₂ under 2, or under 5 if that zero is sharp. The strongest peak of energy loss can lie far higher. Over 8 eV ε₁ often grazes zero, so the plasmon can be many eV wide, and another zero could have counted. Its energy hasn't been tested against measurement."], "values": {"unscreened_plasma_energy_of_free_electrons_eV": 4.39, "least_unscreened_plasma_energy_over_polarisations_eV": 4.2, "polarisation_of_plasmon_and_onset": "in the direction in which the crystal conducts best", "lowest_plasmon_eV": 17.48, "interband_onset_eV": null, "reflectance_percent": {"450 nm": 45, "550 nm": 55, "633 nm": 60, "650 nm": 61}, "permittivity_at_633_nm": {"ε1": -7.0, "ε2": 16}, "interband_ε2": {"0.5 eV": 72, "0.75 eV": 48, "1 eV": 35, "1.25 eV": 27, "1.5 eV": 23, "2 eV": 15, "3 eV": 8.9, "5 eV": 9.5}, "plasmonic_quality_−ε1/ε2_at_633_nm": 0.45, "colour_CIELAB": {"L*": 79, "a*": 1, "b*": 10, "C*": 10}, "sunlight_absorbed_by_an_opaque_piece_percent": 38, "daylight_through_a_10_nm_film_percent": 32, "width_of_hyperbolic_range_eV": 0.0, "absorption_of_a_small_sphere_in_water_um2_per_um3": {"400 to 700 nm": 23, "700 to 1350 nm": 5.2}, "mean_interband_ε2_from_800_to_2500_nm": 38}, "structure": {"cell": {"a": 12.848, "b": 3.679, "c": 5.705, "beta": 106.53}, "sites": [["Ni", "4i", 0.0934, 0, 0.4671], ["Ni", "4i", 0.1817, 0, 0.9175], ["Ni", "4i", 0.3525, 0, 0.7948], ["Ni", "4i", 0.4587, 0, 0.2804], ["Ga", "4i", 0.2813, 0, 0.3451], ["Sb", "2a", 0, 0, 0]], "relaxed_in": "r²SCAN", "starting_structure": "a calculated one from the Alexandria database"}, "ground_state": {"method": "r²SCAN", "program": "dft", "energy_above_hull_meV_per_atom": 70, "magnetic_order": "none"}, "notes_on_the_results": {"notes": ["The free electrons' plasma energy is 4.39 eV (4.7 nearly perpendicular to the ab plane, 4.2 along b and 4.2 at 7° from a). The plasmon is given for light polarised in the direction in which the crystal conducts best. That polarisation's ε₁ first rises through zero at 3.43 eV, but with an ε₂ of 8.1 that is too damped to count as a plasmon. The lowest zero that is sharp, or has little loss, is the plasmon at 17.48 eV.", "Up to 8 eV, the mean ε₂ of the transitions between bands has a local peak of 9.8 at 5.1 eV. For light polarised in the direction in which the crystal conducts best, the ε₂ of the transitions between bands is already over 1 at 0.3 eV, the lowest energy that is looked at, so no onset is given. A clear window, in which it stays under 1 just above the plasmon, is looked for only where the plasmon lies under 5 eV.", "At 633 nm, depending on the polarisation, the reflectance runs from 59 to 62%, a contrast of 4 points by the unrounded values.", "The absorption of a small sphere of it in water has no strong, clear peak between 0.5 and 5 eV. The sphere's plasmon needs ε₁ near −3.5 and a small ε₂.", "From 3.05 eV to 3.52 eV, ε₁ is negative for one polarisation and positive for another, and that is the widest of several such stretches. But to count as hyperbolic it has to be larger in size than ε₂ in both, and no such range is 0.05 eV wide. Within that stretch it comes nearest at 3.22 eV, where ε is −0.76 + 8.9i at 52° from c and 0.66 + 7.5i along b."]}, "run_times": {"this_property": ["r²SCAN single point with independent-particle optics (11 atoms, 450 k-points, 178 bands, k·p interpolation between the k-points): 51 s on 16 vCPUs (AMD EPYC)."]}}